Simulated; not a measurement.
{"formula": "Ca2MgPt3", "space_group": "R-3m", "property": "plasma frequency and Fermi velocity", "method": {"name": "r²SCAN", "program": "The DFT code and BoltzTraP2 26.3.1", "known_error": "In our tests on 28 metals, its plasma frequencies missed the measured ones by 13% in the median and were mostly too high, most of all in the magnets Fe and FeSn, at 1.7 and 2.6 times the measured."}, "notes": ["BoltzTraP2 interpolated the bands from 231 irreducible k-points. The sums over the Fermi surface are at 300 K, without spin–orbit coupling. The plasma frequency is Drude's, unscreened. All electrons are taken to have one mean free path λ, which isn't calculated. Correlations that make electrons heavier are left out."], "structure": {"cell": {"a": 5.635, "c": 12.504}, "sites": [["Ca", "6c", 0, 0, 0.3756], ["Mg", "3a", 0, 0, 0], ["Pt", "9d", 0.5, 0, 0.5]], "relaxed_in": "r²SCAN", "starting_structure": "a calculated one from the Alexandria database"}, "values": {"plasma_frequency_eV": 4.31, "rms_fermi_velocity_1e5_m_per_s": 6.33, "resistivity_times_mean_free_path_1e-16_ohm_m2": 17.5, "lowest_plasma_frequency_eV": 4.02, "highest_plasma_frequency_eV": 4.84, "resistivity_times_mean_free_path_along_best_axis_1e-16_ohm_m2": 14.5, "resistivity_times_mean_free_path_along_worst_axis_1e-16_ohm_m2": 19.6}, "ground_state": {"method": "r²SCAN", "program": "dft", "energy_above_hull_meV_per_atom": 0, "magnetic_order": "none"}, "notes_on_the_results": {"notes": ["The plasma frequency is 4.02 eV in the ab plane and 4.84 along c, with a root mean square of 4.31. On their own k-mesh, these sums have 0.34 states per eV and atom at the Fermi level.", "The resistivity times λ is 19.6 × 10⁻¹⁶ Ω m² in the ab plane and 14.5 along c, with a harmonic mean of 17.5."]}, "run_times": {"this_property": ["r²SCAN single point with band energies, 2 runs (6 atoms, 500 k-points): 11 s (bands at 77 k-points) and 18 s (bands at 231 k-points) on 4 vCPUs (AMD EPYC).", "r²SCAN single point with band energies (6 atoms, 500 k-points, bands at 320 k-points): 10 s on 16 vCPUs (AMD EPYC).", "BoltzTraP2, band interpolation and Boltzmann transport, 2 runs (6 atoms): 7 s (4 bands, 77 irreducible k-points) and 9 s (5 bands, 231 irreducible k-points) on 4 vCPUs (AMD EPYC).", "Together these used 5.7 vCPU-minutes."]}}